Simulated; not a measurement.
{"formula": "ThRu4P12", "space_group": "Im-3", "property": "electric field gradients and quadrupole couplings", "method": {"name": "r²SCAN", "program": "dft", "known_error": "In our tests on 74 crystals, 83 quadrupole couplings of various elements lay typically 10% from the measured ones, and within 25% four times in five, though small ones can be far off."}, "notes": ["The gradients are for atoms at rest. Vzz is the tensor's principal value of largest size. A coupling is the size of eQVzz/h, for the isotope's tabulated quadrupole moment Q (Stone, IAEA, INDC(NDS)-0833, 2021).", "Spin–orbit coupling is left out, which can move the gradients at and beside Th. In our tests it moved some heavy elements' by next to nothing, and Bi's in Bi₂Se₃ by over half."], "caution": "The crystal's structure or ground state is in some doubt; see the notes after the results.", "structure": {"cell": {"a": 8.074}, "sites": [["Th", "2a", 0, 0, 0], ["Ru", "8c", 0.25, 0.25, 0.25], ["P", "24g", 0, 0.144, 0.3557]], "relaxed_in": "r²SCAN", "starting_structure": "a calculated one from the Materials Project"}, "values": {"sites": {"Th": {"Vzz_1e21_V_per_m2": 0.0}, "Ru": {"Vzz_1e21_V_per_m2": 3.38, "asymmetry": 0.0, "Vzz_axis": "along ⟨111⟩", "isotope": "101Ru", "quadrupole_coupling_size_MHz": 37.6, "highest_NQR_line_MHz": 11.3}, "P": {"Vzz_1e21_V_per_m2": -6.68, "asymmetry": 0.4}}}, "ground_state": {"method": "r²SCAN", "program": "dft", "energy_above_hull_meV_per_atom": 0, "magnetic_order": "none"}, "notes_on_the_results": {"notes": ["Among the atoms of Ru, Vzz lies along 4 different directions.", "By Löwdin's projections, Ru's d orbitals hold 7.44 electrons, and dxy + dx²−y² − (dxz + dyz)/2 − dz² is 0.00, with z along the axis of Vzz. These counts move charge from anions to cations, so they compare only between sites with like neighbours, and to about 0.03 electron. A positive imbalance makes Vzz more positive, but uneven p orbitals, which aren't counted, often outweigh it.", "The remaining notes are on the crystal's structure and ground state.", "In r²SCAN, a gap as narrow as this crystal's is often half the real one, or less."]}, "run_times": {"this_property": ["r²SCAN single point with electric field gradients (17 atoms, 6×6×6 k-mesh): 11 s on 4 vCPUs (AMD EPYC).", "r²SCAN single point (17 atoms, 6×6×6 k-mesh): 12 s on 4 vCPUs (AMD EPYC).", "Together these used 92 vCPU-seconds."]}}